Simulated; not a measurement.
{"formula": "Sc6Zn5Sn", "space_group": "Cmmm", "property": "Mössbauer parameters", "of": {"nucleus": "119Sn"}, "method": {"name": "r²SCAN", "program": "dft", "known_error": "In our tests its isomer shifts missed 27 measured ones by 0.12 mm/s on average, and its splittings were typically a quarter off, and too large for tin(II)."}, "notes": ["The parameters are for atoms at rest. Velocities are for the γ ray of 23.87 keV. The splitting has the sign of eQVzz, for the excited level's tabulated quadrupole moment Q of −132 mb (Stone, IAEA, INDC(NDS)-0833, 2021).", "The isomer shift is against CaSnO₃ or SnO₂, from the density at the nucleus by a straight line that is fitted to the measured shifts of 27 sites. How well it ranks similar crystals hasn't been tested.", "Spin–orbit coupling is left out, which can move the gradients at and beside Sn. In our tests it moved some heavy elements' by next to nothing, and Bi's in Bi₂Se₃ by over half."], "values": {"sites": {"Sn": {"isomer_shift_mm_per_s": 1.8, "quadrupole_splitting_mm_per_s": 0.15, "Vzz_1e21_V_per_m2": -1.77, "asymmetry": 0.09, "Vzz_axis": "along a"}}}, "structure": {"cell": {"a": 4.759, "b": 14.321, "c": 6.74}, "sites": [["Sc", "4k", 0, 0, 0.2396], ["Sc", "8n", 0, 0.3288, 0.2421], ["Zn", "2b", 0.5, 0, 0], ["Zn", "4i", 0, 0.1644, 0], ["Zn", "4j", 0, 0.1733, 0.5], ["Sn", "2c", 0.5, 0, 0.5]], "relaxed_in": "r²SCAN", "starting_structure": "a calculated one from the Alexandria database"}, "ground_state": {"method": "r²SCAN", "program": "dft", "energy_above_hull_meV_per_atom": 33, "magnetic_order": "none"}, "notes_on_the_results": {"notes": ["By Löwdin's projections, Sn's valence shell holds 1.46 s and 3.70 p electrons, of which the p orbital along the axis of Vzz holds 1.24 electrons, and the two across it 1.23 each on average. These counts move charge from anions to cations, so they compare only between sites with like neighbours, and to about 0.03 electron. In our tests an imbalance of under 0.2 electron followed the gradient poorly. In a few test crystals an s electron was worth about +3.6 mm/s of shift, and a p electron −0.4."]}, "run_times": {"this_property": ["r²SCAN single point with electric field gradients (12 atoms, 900 k-points): 19 s on 16 vCPUs (AMD EPYC).", "r²SCAN single point with electric field gradients (12 atoms, 384 k-points): 36 s on 4 vCPUs (AMD EPYC).", "r²SCAN single point (12 atoms, 384 k-points): 44 s on 4 vCPUs (AMD EPYC).", "Together these used 10 vCPU-minutes."]}}